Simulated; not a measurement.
{"formula": "CuPtGaO4", "space_group": "Imma", "property": "band gap under pressure", "method": {"name": "r²SCAN, from cells of slightly less and more volume with the shape and atoms relaxed, at 0 K", "program": "dft", "known_error": "In our tests of r²SCAN on nine mostly stiff crystals without moments, the gap's dE/d ln V was on average 1.0 eV from the measured one and its dE/dP 7 meV per GPa, though a soft crystal's error per GPa can be many times that."}, "notes": ["The slopes leave out spin–orbit coupling, which can change them.", "The remaining notes are on the crystal's structure and ground state.", "r²SCAN binds monovalent Cu in oxides too weakly against divalent Cu and the metal, by about 0.1 eV for each Cu atom in our test against measurement. So it makes Cu₂O unstable against CuO and Cu, though the real one is stable.", "r²SCAN puts Cu's and Ag's filled d levels too high, so such a compound's gap is typically 0.8 to 1.5 eV too narrow, and can close."], "caution": "Some of these results are doubtful; see the notes after them.", "values": {"gap_slope_with_pressure_meV_per_GPa": 5.7, "gap_slope_with_log_volume_eV": -0.99, "least_direct_gap_slope_with_log_volume_eV": -1.59, "hydrostatic_bulk_modulus_GPa": 173}, "structure": {"cell": {"a": 5.892, "b": 6.158, "c": 8.517}, "sites": [["Cu", "4e", 0, 0.25, 0.6358], ["Pt", "4a", 0, 0, 0], ["Ga", "4c", 0.25, 0.25, 0.25], ["O", "8h", 0, 0.033, 0.239], ["O", "8i", 0.2281, 0.25, 0.0141]], "relaxed_in": "r²SCAN", "starting_structure": "a calculated one from the Alexandria database"}, "ground_state": {"method": "r²SCAN", "program": "dft", "energy_above_hull_meV_per_atom": 76, "band_gap_eV": 0.49, "band_gap_with_spin_orbit_eV": 0.48, "magnetic_order": "none"}, "notes_on_the_results": {"notes": ["With 2% less and more volume (steps of 0.02 in ln V), and the shape and atoms relaxed, the pressure changes by +3.62 and −3.30 GPa, which is a bulk modulus of 173 GPa. Each 1% of volume changes a by 0.38%, b by 0.27% and c by 0.35%.", "The r²SCAN gap changes by +20 meV when squeezed and by −19 meV when stretched, so dE/d ln V is −0.99 eV and dE/dP is 5.7 meV per GPa.", "The least direct gap changes by +32 meV when squeezed and by −31 meV when stretched, so its dE/d ln V is −1.59 eV and its dE/dP is 9.2 meV per GPa.", "A slope of under 1 eV in the volume is within the method's error, so even its sign is unsure."]}, "run_times": {"this_property": ["r²SCAN relaxation in a fixed cell, 6 runs (14 atoms, 288 k-points): from 8 s (1 step) to 17 s (5 steps) on 16 vCPUs (AMD EPYC), summing to 70 s.", "r²SCAN single point with band energies, 3 runs (14 atoms, 144 k-points, bands at 55 k-points): 11 to 23 s each on 4 vCPUs, summing to 57 s.", "Together these used 22 vCPU-minutes."]}}